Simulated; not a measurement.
{"formula": "ZrMnNiSi2", "space_group": "I-4m2", "property": "plasma frequency and Fermi velocity", "method": {"name": "r²SCAN", "program": "The DFT code and BoltzTraP2 26.3.1", "known_error": "In our tests on 28 metals, its plasma frequencies missed the measured ones by 13% in the median and were mostly too high, most of all in the magnets Fe and FeSn, at 1.7 and 2.6 times the measured."}, "notes": ["BoltzTraP2 interpolated the bands from 1018 irreducible k-points. The sums over the Fermi surface are at 300 K, without spin–orbit coupling, averaged over magnetic domains. The plasma frequency is Drude's, unscreened. All electrons are taken to have one mean free path λ, which isn't calculated. Correlations that make electrons heavier are left out.", "These are the figures of the magnetic order that is given, and can change much with that order.", "The remaining notes are on the crystal's structure and ground state.", "r²SCAN can give a metal moments that are too large, or that the real one lacks, and can choose the wrong order."], "caution": "The crystal's structure or ground state is in some doubt; see the notes after the results.", "structure": {"cell": {"a": 3.743, "c": 10.174}, "sites": [["Zr", "2a", 0, 0, 0], ["Mn", "2c", 0, 0.5, 0.25], ["Ni", "2d", 0, 0.5, 0.75], ["Si", "4e", 0, 0, 0.3865]], "relaxed_in": "r²SCAN", "starting_structure": "a calculated one from the Open Quantum Materials Database"}, "values": {"plasma_frequency_eV": 1.93, "rms_fermi_velocity_1e5_m_per_s": 2.06, "resistivity_times_mean_free_path_1e-16_ohm_m2": 29.4, "lowest_plasma_frequency_eV": 1.76, "highest_plasma_frequency_eV": 2.25, "resistivity_times_mean_free_path_along_best_axis_1e-16_ohm_m2": 23.9, "resistivity_times_mean_free_path_along_worst_axis_1e-16_ohm_m2": 33.3}, "ground_state": {"method": "r²SCAN", "program": "dft", "energy_above_hull_meV_per_atom": 74, "magnetic_order": "antiferromagnetic"}, "notes_on_the_results": {"notes": ["The plasma frequency is 1.76 eV in the ab plane and 2.25 along c, with a root mean square of 1.93. On their own k-mesh, these sums have 0.48 states per eV and atom at the Fermi level.", "The resistivity times λ is 33.3 × 10⁻¹⁶ Ω m² in the ab plane and 23.9 along c, with a harmonic mean of 29.4.", "The remaining notes are on the crystal's structure and ground state.", "In its magnetic order, a distortion strains the crystal by up to 0.8% and shifts atoms by up to 0.03 Å, which is averaged out in the structure that is given."]}, "run_times": {"this_property": ["r²SCAN single point with band energies, 6 runs (10 atoms, 768 k-points, spin-polarised): from 22 s (bands at 148 k-points) to 63 s (bands at 509 k-points) on 16 vCPUs (AMD EPYC), summing to 4.5 min.", "BoltzTraP2, band interpolation and Boltzmann transport, 3 runs (10 atoms, 10 bands): from 4 s (148 irreducible k-points) to 11 s (1,018 irreducible k-points) on 4 vCPUs (AMD EPYC), summing to 20 s.", "Together these used 73 vCPU-minutes."]}}